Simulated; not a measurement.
{"formula": "CdGa4Sb4Se", "space_group": "R3m", "property": "point defect", "of": {"defect": "Se vacancy"}, "method": {"name": "DD-RSH-CAM supercell at one k-point, with the atoms held where r²SCAN+rVV10 left them after a search in PBEsol, and corrected for its size", "program": "VASP 6.6.1, with our DFT code for the band gap and the permittivities, and pydefect 0.10.1 for the correction", "known_error": "Seven anion vacancies' levels were 0.2 eV from measured ones on average."}, "notes": ["Those differ slightly, which adds to the error of any difference between the runs, and can by itself fail a check.", "Charges from +2 to −2 were calculated, in a supercell of 70 atoms whose images lie 11.4 Å apart. There, at one mean-value k-point, away from Γ, VASP relaxed 14 defect structures with PBEsol, and then, with r²SCAN+rVV10, the best at each charge that the defect held. A relaxation stops, often at its first step in the second functional, once it is predicted to gain under 4 meV more in the first or 8 meV in the second, and that gain is counted. One that runs out of steps may have up to 50 meV left. The size correction (after Kumagai and Oba) uses a static permittivity of 13.3, from our DFT code's perturbation theory with r²SCAN. That functional gives this crystal a direct gap of only 0.47 eV, so the permittivity is a rough one, from a coarse k-mesh that avoids the points of high symmetry.", "The remaining notes are on the crystal's structure and ground state.", "The ground state's two gaps alone don't show whether spin–orbit coupling has inverted the bands.", "With spin–orbit coupling a gap in r²SCAN+rVV10 is usually too narrow, unless the bands are inverted, so it needn't be nearer the real one than the gap without."], "caution": "The crystal's structure or ground state is in some doubt; see the notes after the results.", "values": {"host_band_gap_eV": 0.91, "stable_charges": [0], "transition_levels": []}, "structure": {"cell": {"a": 4.312, "c": 53.007}, "sites": [["Cd", "3a", 0, 0, 0], ["Ga", "3a", 0, 0, 0.1981], ["Ga", "3a", 0, 0, 0.3986], ["Ga", "3a", 0, 0, 0.5979], ["Ga", "3a", 0, 0, 0.7982], ["Sb", "3a", 0, 0, 0.1481], ["Sb", "3a", 0, 0, 0.5479], ["Sb", "3a", 0, 0, 0.7481], ["Sb", "3a", 0, 0, 0.9478], ["Se", "3a", 0, 0, 0.3526]], "relaxed_in": "r²SCAN+rVV10", "starting_structure": "a calculated one, made by putting other elements into a structure from the Materials Project or the Crystallography Open Database and relaxing it with the learned potential PET-OMat"}, "ground_state": {"method": "r²SCAN+rVV10", "program": "our DFT code", "energy_above_hull_meV_per_atom": 7, "magnetic_order": "none"}, "notes_on_the_results": {"notes": ["VASP then ran DD-RSH-CAM on three of the defect's structures and on the perfect cell, with the atoms held. Those are the states that were stable in r²SCAN or might become so, and the hybrid hasn't tested any other charge. The valence-band top is the perfect cell's highest level, moved by r²SCAN's step from its k-point to the true top, and the gap of 0.9 eV is DD-RSH-CAM's by our DFT code. These values leave out spin–orbit coupling, which narrows the ground state's gap by 0.21 eV. DD-RSH-CAM's share of exact exchange falls from 100% at short range to 8% at long range, which is the inverse of the crystal's electronic permittivity, and is half way between at 0.4 Å.", "The defect is neutral at every Fermi level, with no level found in the gap. No positive state was found to be stable in the gap. No negative state was found to be stable in the gap (though the crossing (0/−1) lies only 0.11 eV inside the conduction band).", "Counting from the valence-band top, the study from r²SCAN+rVV10's energies, in HSE06's gap of 0.8 eV, has (0/−1) at 0.64 eV; (−1/−2) at 0.65 eV. That puts (0/−1) 0.16 eV and (−1/−2) 0.15 eV below HSE06's conduction-band bottom.", "At a charge of 0, its nearest Ga (at first 2.44 Å away) moves about 0.6 Å inwards, and its 3 nearest Cd (at first 2.69 Å away) move by up to 0.4 Å outwards and 0.7 Å inwards.", "The remaining notes are on the crystal's structure and ground state.", "In r²SCAN+rVV10, a gap as narrow as this crystal's is often half the real one, or less."]}, "run_times": {"this_property": ["Our DFT code, r²SCAN DFPT permittivity and Born charges with their ground state (10 atoms, 169 k-points, 1,352-point k-mesh for the density and further k-points of its own for the field's response): 5.6 min on 16 vCPUs (AMD EPYC).", "Our DFT code, RPA@r²SCAN dielectric matrix at one q-point with its ground state (10 atoms, 4 k-points, 1,187 empty bands, 150 eV screening cutoff): 27 s on 16 vCPUs (AMD EPYC).", "Our DFT code, DD-RSH-CAM single point (10 atoms, 64 k-points): 94 s on 16 vCPUs (AMD EPYC).", "Our DFT code, DD-RSH-CAM's screened stand-in single point with band energies (10 atoms, 64 k-points, bands at 3 k-points): 2.6 min on 16 vCPUs (AMD EPYC).", "Our DFT code, r²SCAN single point, 2 runs (10 atoms): 5 s (49 k-points) and 10 s (169 k-points) on 4 vCPUs (AMD EPYC 9R45).", "Our DFT code, r²SCAN single point with band energies, 2 runs (10 atoms, 100 k-points): 11 s (bands at 20 k-points) and 19 s (bands at 55 k-points) on 4 vCPUs.", "Our DFT code, HSE06 single point with band energies (10 atoms, 64 k-points, bands at 3 k-points): 2.7 min on 16 vCPUs (AMD EPYC).", "Our DFT code, r²SCAN single point with band energies (10 atoms, 100 k-points, bands at 4 k-points): 11 s on 4 vCPUs (AMD EPYC).", "Our DFT code, r²SCAN DFPT permittivity and Born charges with their ground state (10 atoms, 25 k-points): 5.5 min on 4 vCPUs (AMD EPYC).", "Our DFT code, r²SCAN DFPT Γ-point phonons with their ground state (10 atoms, 25 k-points): 6.0 min on 16 vCPUs (AMD EPYC).", "pydefect, finite-size charge corrections, 17 runs: 2 to 4 s each on 4 vCPUs (AMD EPYC), summing to 50 s.", "Its runs, timed or not, include those on the perfect crystal, and the semilocal search for the defect's structures."]}}